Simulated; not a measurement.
{"property": "capture of carriers at a defect's level", "host": "zircon, ZrSiO₄", "formula": "ZrSiO4", "space_group": "I4_1/amd", "defect": "a vacancy of Zr", "symbol": "v_Zr", "level": "(-1/-2)", "series": ["Capture at the levels of v_Zr in zircon, ZrSiO₄", "Capture at the (-1/-2) level of v_Zr in zircon, ZrSiO₄, alone and with a neighbouring defect", "Capture at the (-1/-2) level of defects on a site of Zr in zircon, ZrSiO₄", "Capture at the (-1/-2) level of a vacancy on a cation's site, in several hosts"], "method": "Every value is calculated by DFT, and not measured, in our plane-wave PAW DFT code. Each is under its method's name: the screened hybrid HSE06; DD-r²SCAN, which is r²SCAN with a share of 1/ε∞ = 0.257 of unscreened exact exchange; the middle-range hybrid HISS; or plain r²SCAN, whose gap is too narrow. The cell has 180 sites, on r²SCAN's lattice, with one mean-value k-point and smooth cutoffs centred on 510 eV (HSE06 and HISS) and 540 eV (DD-r²SCAN and r²SCAN). Each charge's start came from a search of many sites, shapes and spins in r²SCAN and HSE06, on an earlier build, or from further HSE06 relaxations that bettered it. HSE06 relaxed those starts. To find two states that a downhill path joins, one charge's structure is then given the other charge and relaxed. Each method relaxed both states at those spins, and followed each along the line through the minima, with closed shells kept unpolarised. Lower electronic states were searched for at both minima's structures, and not at the other points. The points take a looser SCF tolerance than the default, which moved a test's energy by under 0.2 meV. Where the carrier leaves its orbital on the defect, the difference of the two curves is extended as a straight line. Levels have Kumagai and Oba's correction (Phys. Rev. B 89, 195205), and count from that method's own band edges. The ions beyond the cell are added, as a second vibration that a point charge displaces, to the relaxation energies, Huang–Rhys factors, light, barriers and cross-sections. Cross-sections follow Alkauskas, Yan and Van de Walle (Phys. Rev. B 90, 075202), on each method's anharmonic curves. All take HSE06's electron–phonon coupling with the bands within 26 meV of the edge, uncorrected for the cell's charge, and a point charge's Sommerfeld factor at HSE06's harmonic mean mass. That analysis is by our own code. There is no spin–orbit coupling, dispersion term, vibrational entropy or narrowing of the gap by vibrations.", "lab_check": {"result": "This kind missed most of the marks that were set before it was compared with measurements. Only its levels passed. The figures are HSE06's, mostly for Si, Ge and GaN, and no gate oxide or silicon nitride was checked.", "levels": "Passed in HSE06 and DD-r²SCAN, and missed in the other two. 55 of 57 were found, and missed by 0.13 eV on average (10% of the gap), and by up to 0.67. DD-r²SCAN's missed by 0.13, HISS's by 0.18 and r²SCAN's by 0.28. Differences within a host missed by 0.14 eV, which is 90% of their mean size, though those over 0.2 eV had the right sign in 93% of pairs. The only three in oxides (Ga₂O₃ and ZnO) were all about 0.4 eV too shallow (34 to 71% of their depth). HSE06's gaps of GaN and AlN are 8% too narrow, and the other hybrids' 5 to 16% too wide. Oxides' gaps may be further off.", "relaxation_energies": "Missed. 20 were too large by 0.17 eV on average (53% of the measured mean), as an offset and not a factor, and the other hybrids' were larger still. In GaN about 0.07 eV of that comes from how the measured ones are defined. Changes within a host were good to 28%, and those over 0.1 eV had the right sign in 96% of pairs. Ten phonon energies were 37% too low, largely as they leave out the ions beyond the cell.", "light": "Missed. All 16 energies were too low, by 0.45 eV on average (17%; DD-r²SCAN's missed by 12% and HISS's by 11%) and by up to 1.3 in ZnO, though changes over 0.2 eV within a host all had the right sign. Ten widths in GaN were within 11% on average, but their order was unreliable.", "cross_sections": "Missed badly. 30 of 44 got a value. The 16 that release under three times their relaxation energy were off by a median factor of 10, and by up to 10⁵. The other 14 were off by a median factor of about 6,000, and by up to 10¹⁰ or more, nearly all too low, as were all 7 at attractive centres.", "barriers": "Missed. The cross-sections' own had a value for only 11, which missed by 0.02 eV on average, or as much as their size. Of the 16 classical barriers on the curves, 8 were under 0.1 eV, and the rest were 0.12 to 2.3 eV. So a high barrier or a small cross-section here doesn't show that the real capture is slow."}, "known_error": "A random sample, of 69 levels of 25 defects, was repeated in HSE06 in a cell about twice as large, at one k-point. In gaps over 2 eV the levels moved by 0.3% of the gap on average, the relaxation energies by 1.5% of their mean and the barriers by 5% of theirs. In narrower gaps those were 1.3%, 7% and 27%, the last mostly in a few cases. Cross-sections typically moved under twofold, but at worst by over 10⁵ (in Ge). By the later, fuller set of those repeats, about one in nine distances between the minima, and one in seven Huang–Rhys factors, moved by 10% or more. Searching 26 crossings in all coordinates changed their barriers by about 20% of their mean, and lowered 5 by over 0.1 eV. In a small cell, VASP's HSE06 repeated 172 sums of the two relaxation energies to 0.3% of their mean in the wider gaps, and to 0.5% in the narrower. In one more it ended in another electronic state, and was 55% higher. A barrier that rests on an extended curve is rough. Searching 61 defects again, with three times the random moves, found a lower state at 7 of their 183 stable charges (4%).", "definitions": "Q is the mass-weighted distance along the straight line from the higher charge's minimum (x = 0) to the lower's (x = 1). A charge's relaxation energy is its energy at the other's structure above its own minimum. Its phonon energy is from the cell's curvature along Q about that minimum, and its Huang–Rhys factor counts the phonons in its relaxation. A barrier on the curves is the least classical energy at which the two states meet, with the carrier at its band's edge. Tunnelling or a crossing off the line can make a real activation energy far lower, and a repulsive centre's field adds to it. Marcus's is (released − λ)²/4λ, for the mean relaxation energy λ, where the two are within twofold. A capture is inverted if it releases more than the final charge's relaxation energy. Light's energies are vertical ones, between the level and that band's edge. They're given where they lie in the gap and both charges keep the carrier on the defect, and don't show that it glows. A width is at half height, for a Gaussian. It takes one vibration along the line for all those in the cell, and so is narrower than they would give wherever soft and stiff ones both take part. A cross-section is for direct capture by many phonons alone, into one final structure, and is the coefficient over √(3kT/m), with the density-of-states mass. It leaves out capture through excited or hydrogen-like states, other vibrations, Auger capture and light, so a real one can be far larger. The carrier is taken to be in its band, though many oxides trap holes by themselves. A host's atom between the sites, with an empty site beside it, has sometimes just swung aside by about 1 Å, with its bonds whole. A small v is a vacancy.", "notes_with_values_in_HSE06_unless_they_name_another_method": ["Some of these results are doubtful; see the notes after them."], "band_gap_eV": {"HSE06": 6.46, "DD-r²SCAN": 7.68, "HISS": 7.42, "r²SCAN": 5.24}, "level_above_valence_band_eV": {"HSE06": 1.48, "DD-r²SCAN": 2.25, "HISS": 2.14, "r²SCAN": 0.75}, "distance_between_the_minima_u½Å": {"HSE06": 2.17, "DD-r²SCAN": 2.21, "HISS": 2.22, "r²SCAN": 1.84}, "longest_move_of_an_atom_Å": {"HSE06": 0.18, "DD-r²SCAN": 0.19, "HISS": 0.19, "r²SCAN": 0.15}, "part_of_each_relaxation_energy_from_ions_beyond_the_cell_eV": 0.29, "states": [{"charge": -1, "net_spin_μB": 1, "structure_in_HSE06": "An 8-fold site of Zr is empty. Of the host's other atoms, these have drawn together: O–O from 2.85 to 1.45 Å.", "relaxation_is_a_rough_one_from_an_extended_curve_in": "r²SCAN", "relaxation_energy_eV": {"HSE06": 1.12, "DD-r²SCAN": 1.45, "HISS": 1.62, "r²SCAN": 0.6}, "phonon_energy_meV": {"HSE06": 43, "DD-r²SCAN": 44, "HISS": 45, "r²SCAN": 33}, "Huang_Rhys_factor": {"HSE06": 22.0, "DD-r²SCAN": 29.0, "HISS": 32.0, "r²SCAN": 13.0}}, {"charge": -2, "net_spin_μB": 0, "structure_in_HSE06": "An 8-fold site of Zr is empty. Of the host's other atoms, these have drawn together: O–O from 2.85 to 1.44 Å.", "relaxation_energy_eV": {"HSE06": 1.52, "DD-r²SCAN": 1.63, "HISS": 1.69, "r²SCAN": 1.12}, "phonon_energy_meV": {"HSE06": 52, "DD-r²SCAN": 53, "HISS": 54, "r²SCAN": 49}, "Huang_Rhys_factor": {"HSE06": 27.0, "DD-r²SCAN": 28.0, "HISS": 29.0, "r²SCAN": 20.0}}], "electron_capture": {"reaction": "v_Zr(-1) + e⁻ → v_Zr(-2)", "centre": "repulsive", "energy_released_eV": {"HSE06": 4.97, "DD-r²SCAN": 5.43, "HISS": 5.27, "r²SCAN": 4.48}, "barrier_rests_on_an_extended_curve_in": "r²SCAN", "barrier_on_the_curves_eV": {"DD-r²SCAN": "over 2.5"}, "Marcus's_barrier_eV": {"HSE06": "over 2.5", "DD-r²SCAN": 2.46, "HISS": 1.98, "r²SCAN": "over 2.5"}, "emitted_light_eV": {"HSE06": 3.45, "DD-r²SCAN": 3.8, "HISS": 3.59, "r²SCAN": 3.37}, "its_width_at_0_K_eV": {"HSE06": 0.67, "DD-r²SCAN": 0.69, "HISS": 0.7, "r²SCAN": 0.64}, "absorbed_light_that_frees_the_carrier_eV": {"HSE06": 6.09, "DD-r²SCAN": 6.88, "HISS": 6.89}, "doubts_on_the_cross_section": "In HSE06 the capture releases over three times its relaxation energy, where one vibration gives far too little, and other routes usually take over. A point charge overstates the repulsion of so heavy or weakly screened a carrier.", "direct_multiphonon_cross_section_at_300_K_cm²": {"HSE06": "under 1e-24", "DD-r²SCAN": "under 1e-24", "HISS": "under 1e-24", "r²SCAN": "under 1e-24"}, "in_HSE06": {"coupling_eV_per_u½Å": 0.0094, "coupling_taken_at": "v_Zr(-1)", "Sommerfeld_factor_at_300_K": 7.6e-05}}, "hole_capture": {"reaction": "v_Zr(-2) + h⁺ → v_Zr(-1)", "centre": "attractive", "energy_released_eV": {"HSE06": 1.48, "DD-r²SCAN": 2.25, "HISS": 2.14, "r²SCAN": 0.75}, "barrier_rests_on_an_extended_curve_in": "HSE06, DD-r²SCAN, HISS and r²SCAN", "barrier_on_the_curves_eV": {"HSE06": 0.02, "HISS": 0.06, "r²SCAN": 0.01}, "Marcus's_barrier_eV": {"HSE06": 0.01, "DD-r²SCAN": 0.08, "HISS": 0.04, "r²SCAN": 0.0}, "emitted_light_eV": {"HSE06": 0.37, "DD-r²SCAN": 0.8, "HISS": 0.53}, "absorbed_light_that_frees_the_carrier_eV": {"HSE06": 3.01, "DD-r²SCAN": 3.88, "HISS": 3.83, "r²SCAN": 1.87}, "doubts_on_the_cross_section": "A value over 1.1e-14 cm² passes what s-wave scattering allows at 300 K, so it only shows that the capture is very fast.", "direct_multiphonon_cross_section_at_300_K_cm²": {"HSE06": 1.9e-12, "DD-r²SCAN": 2.9e-13, "HISS": 6.7e-13, "r²SCAN": 2e-12}, "its_range_among_the_hybrids_in_decades": 0.8, "in_HSE06": {"coupling_eV_per_u½Å": 0.056, "coupling_taken_at": "v_Zr(-1)", "Sommerfeld_factor_at_300_K": 39.0, "coefficient_at_300_K_cm³_per_s": 1.1e-05, "cross_section_cm²": {"150 K": 3.7e-12, "450 K": 1.3e-12}, "its_activation_energy_near_300_K_eV": -0.03}}, "agreement_between_methods": {"the_level_lies": {"in the gap's lower half": "HSE06, DD-r²SCAN, HISS and r²SCAN"}, "the_lower_barrier_on_the_curves_is": {"the hole's": "HSE06, DD-r²SCAN, HISS and r²SCAN"}, "the_electron's_capture_is": {"inverted": "HSE06, DD-r²SCAN, HISS and r²SCAN"}, "the_hole's_capture_is": {"inverted": "HSE06, DD-r²SCAN, HISS and r²SCAN"}, "range_of_λ_among_the_hybrids_as_percent_of_its_mean": 22}, "atoms_in_HSE06": {"orbital_that_takes_the_carrier": "By Löwdin's projections at x = 0.5 and one k-point, which can make like atoms differ, it has 72% on O2 (mostly p), and 2% on the half of the atoms that is furthest from the defect.", "bonds_and_near_distances_that_change_most_Å_from_-1_to_-2": ["Zr1–O2 2.383 → 2.059", "O2–O7 2.972 → 3.156", "O2–O6 2.930 → 3.105", "Zr1–O12 2.274 → 2.423", "Zr1–O11 2.282 → 2.421", "O2–O4 4.349 → 4.485", "Si1–O2 1.692 → 1.583", "O9–Zr2 2.338 → 2.239", "O10–Zr3 2.133 → 2.046"], "shortest_distances_between_a_vacancy's_neighbours_Å": ["O–O 1.45 → 1.44 (2.85 in the perfect crystal)", "O–O 2.59 → 2.60 (2.44 in the perfect crystal)", "O–O 2.63 → 2.63 (2.50 in the perfect crystal)", "O–O 2.67 → 2.67 (2.44 in the perfect crystal)", "O–O 2.68 → 2.69 (2.50 in the perfect crystal)", "O–O 2.70 → 2.70 (2.85 in the perfect crystal)"], "columns": "atom | place at x = 0, in Å from the defect's middle | move to x = 1, in Å | moments at x = 0 and 1, in μB | Bader charges likewise", "nearest_atoms": ["O1 | -0.38 -1.54 1.03 | -0.01 0.00 0.01 | 0.00 0.00 | -0.81 -0.81", "O2 | 2.11 -0.05 -0.48 | 0.14 0.04 0.11 | 0.82 0.00 | -0.87 -1.50", "O3 | 0.00 2.19 0.40 | -0.03 0.01 0.00 | 0.00 0.00 | -1.50 -1.50", "O4 | -2.24 0.01 -0.32 | 0.00 0.00 0.00 | 0.00 0.00 | -1.47 -1.47", "O5 | -1.02 -0.60 1.93 | -0.01 0.00 0.01 | 0.00 0.00 | -0.86 -0.87", "O6 | 0.01 -1.35 -2.05 | -0.01 0.00 0.01 | 0.00 0.00 | -1.49 -1.49", "O7 | 0.05 1.32 -2.13 | -0.05 0.01 -0.01 | 0.01 0.00 | -1.50 -1.50", "O8 | 1.48 0.04 2.17 | -0.01 0.00 0.04 | 0.00 0.00 | -1.51 -1.52", "Zr1 | 3.36 0.02 1.55 | -0.07 -0.01 -0.14 | 0.00 0.00 | 2.80 2.80", "Si1 | 3.42 0.00 -1.55 | -0.06 0.00 0.05 | 0.04 0.00 | 3.29 3.29", "O9 | 3.28 -2.05 1.03 | 0.06 -0.07 0.06 | 0.03 0.00 | -1.52 -1.54", "O10 | 4.57 0.00 -0.44 | 0.09 0.00 -0.08 | 0.02 0.00 | -1.54 -1.53", "O11 | 3.43 -1.23 3.46 | -0.02 -0.02 0.01 | 0.00 0.00 | -1.53 -1.54", "O12 | 3.46 1.24 3.46 | -0.02 0.02 0.01 | 0.00 0.00 | -1.53 -1.54", "Zr2 | 3.31 -3.29 3.01 | 0.01 0.02 -0.01 | 0.00 0.00 | 2.81 2.81", "Zr3 | 6.66 -0.01 0.00 | -0.02 0.00 0.00 | 0.00 0.00 | 2.81 2.80"]}, "curves_in_HSE06": {"columns": "x | Q in u½Å | the cell's energy in eV above its own minimum, of v_Zr(-1) | of v_Zr(-2). Brackets mark a point that the curve leaves out, as one charge's electrons are changing their state there or before it, and a dash one that wasn't obtained.", "points": ["-1.66 | -3.59 | 2.597 | 7.039", "-1.20 | -2.61 | 1.393 | 5.072", "-0.78 | -1.68 | 0.592 | 3.465", "-0.37 | -0.80 | 0.136 | 2.171", "0.00 | 0.00 | 0.000 | 1.229", "0.25 | 0.54 | 0.064 | 0.722", "0.50 | 1.08 | 0.256 | 0.337", "0.75 | 1.62 | 0.549 | 0.089", "1.00 | 2.17 | (0.825) | 0.000", "1.32 | 2.86 | (1.072) | 0.166", "1.60 | 3.46 | – | 0.631", "1.86 | 4.03 | – | 1.436", "2.12 | 4.59 | – | 2.643"]}, "host_crystal": {"primitive_cell_Å": ["3.3114 3.3114 2.9940", "-3.3114 -3.3114 2.9940", "3.3114 -3.3114 -2.9940"], "supercell_matrix": [[-3, -2, -2], [2, 0, -1], [0, -1, 2]], "nearest_image_Å": 13.8, "means_over_directions_in_r²SCAN": {"optical_permittivity": 3.89, "static_permittivity": 12.4, "mean_longitudinal_optical_phonon_meV": 97}, "masses_of_one_band_and_valley_in_HSE06": {"electron": {"density_of_states": 4.3, "harmonic_mean": 3.1}, "hole": {"density_of_states": 3.8, "harmonic_mean": 2.2}}}, "notes_on_the_results": {"notes_with_values_in_HSE06_unless_they_name_another_method": ["v_Zr(-1) is never the lowest charge (a negative U), by at least 0.12 eV: 0 and -2 are equal at 1.61 eV from the valence band's edge.", "In HSE06 and DD-r²SCAN the carrier changes its orbital on the defect between the minima. The curves keep to one orbital, so barriers beyond that change are less sure."]}, "run_times": ["HSE06 relaxation and search for lower electronic states in our DFT code, 3 runs (179 atoms): 25 to 33 s each on one H100.", "HSE06 in our DFT code: both charges' relaxations, the points of both curves, and the searches for lower electronic states (179 atoms): 225 s on one H100.", "HSE06 relaxation of the perfect supercell, and band edges in the primitive cell, in our DFT code (180 atoms): 14 s on one H100.", "HSE06 electron–phonon couplings with the band edges in our DFT code (179 atoms): 229 s on one H100.", "DD-r²SCAN in our DFT code: both charges' relaxations, the points of both curves, and the searches for lower electronic states (179 atoms): 334 s on one H100.", "DD-r²SCAN relaxation of the perfect supercell, and band edges in the primitive cell, in our DFT code (180 atoms): 16 s on one H100.", "HISS in our DFT code: both charges' relaxations, the points of both curves, and the searches for lower electronic states (179 atoms): 308 s on one H100.", "HISS relaxation of the perfect supercell, and band edges in the primitive cell, in our DFT code (180 atoms): 27 s on one H100.", "r²SCAN in our DFT code: both charges' relaxations, the points of both curves, and the searches for lower electronic states (179 atoms): 1,001 s on 32 vCPUs (AMD EPYC 9755).", "r²SCAN relaxation of the perfect supercell, and band edges in the primitive cell, in our DFT code (180 atoms): 18 s on 32 vCPUs (AMD EPYC)."]}